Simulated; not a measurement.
{"series": "added X (7.9 per nm², or 1/2 for each (1×1) cell of the unreconstructed face), on Ir(111), with a quarter layer of O in fcc hollows (2×2)", "what_changes": "the halogen X", "about": "These values are gathered from the members' own records, and the series may have further members that aren't given here. A pair of members is compared in the methods that have both. The methods disagree on it if two put it in opposite orders, each by more than any stated margin, and it's otherwise too close to tell if one is within that margin. Signs are counted likewise. A percentage is null where the mean size is within the margin. Agreement between methods doesn't show that they're right.", "quantities": [{"quantity": "the mean energy of 1/2 X₂(g) → X(surface), in eV", "methods_and_checks": ["r²SCAN+rVV10, on the lowest structures that a search on learned potentials and DFT's relaxations found. A mean or a change counts from the starting surface. RPBE and rev-vdW-DF2 are single points on the r²SCAN+rVV10 structures and lattice, and of those only rev-vdW-DF2 has dispersion. The cell keeps the untreated lattice, so a modified layer can be strained. Energies have no zero-point, thermal or spin–orbit terms, and none is a barrier. Against measurements, r²SCAN+rVV10 overbound atoms on metals by a mean 12% of their bonds (28% for halogens), where RPBE erred by 5%, and its shifts of levels were off by 38%. Both missed our marks."], "members": [{"member": "F", "note": "Back bonds broken in the cell: 4. Added atoms that lie beneath a neighbour: 0. The starting surface's adsorbed O counts among its own atoms, so an O's hop to another site also breaks back bonds. New bonds among the surface's own atoms: 4 Ir–O.", "r²SCAN+rVV10": -2.43, "RPBE": -1.91, "rev-vdW-DF2": -2.24}, {"member": "Cl", "note": "The added atoms lie on the surface, and break none of its back bonds.", "r²SCAN+rVV10": -1.41, "RPBE": -0.57, "rev-vdW-DF2": -1.18}], "agreement": {"margin": 0.03, "all methods": {"on_each_member's_sign": {"agree": 2, "disagree": 0}, "on_each_pair's_order": {"agree": 1, "disagree": 0}}, "RPBE against r²SCAN+rVV10": {"on_each_member's_sign": {"agree": 2, "disagree": 0}, "on_each_pair's_order": {"agree": 1, "disagree": 0}, "mean_difference": 0.68, "mean_absolute_difference_as_percent_of_the_mean_size": 35.4, "mean_absolute_difference_in_changes_between_members_as_percent_of_their_mean_size": 31.4}, "rev-vdW-DF2 against r²SCAN+rVV10": {"on_each_member's_sign": {"agree": 2, "disagree": 0}, "on_each_pair's_order": {"agree": 1, "disagree": 0}, "mean_difference": 0.21, "mean_absolute_difference_as_percent_of_the_mean_size": 10.9, "mean_absolute_difference_in_changes_between_members_as_percent_of_their_mean_size": 3.9}}}, {"quantity": "the change of the work function, in eV", "methods_and_checks": [{"for": ["F"], "about": "r²SCAN+rVV10, on the lowest structures that a search on learned potentials and DFT's relaxations found. A mean or a change counts from the starting surface. RPBE and rev-vdW-DF2 are single points on the r²SCAN+rVV10 structures and lattice, and of those only rev-vdW-DF2 has dispersion. The cell keeps the untreated lattice, so a modified layer can be strained. Energies have no zero-point, thermal or spin–orbit terms, and none is a barrier. Against measurements, r²SCAN+rVV10 overbound atoms on metals by a mean 12% of their bonds (28% for halogens), where RPBE erred by 5%, and its shifts of levels were off by 38%. Both missed our marks. A rebuilt layer's shift of levels depends on the structure that its search ended in, which all the methods share. In 76 such layers a second search moved it by a mean 22% (0.24 eV) in r²SCAN+rVV10, and by up to 2 eV, with a change of sign. It moved 78 plain overlayers' shifts by a mean 4%, and seven of those by 0.05 to 0.5 eV."}, {"for": ["Cl"], "about": "r²SCAN+rVV10, on the lowest structures that a search on learned potentials and DFT's relaxations found. A mean or a change counts from the starting surface. RPBE and rev-vdW-DF2 are single points on the r²SCAN+rVV10 structures and lattice, and of those only rev-vdW-DF2 has dispersion. The cell keeps the untreated lattice, so a modified layer can be strained. Energies have no zero-point, thermal or spin–orbit terms, and none is a barrier. Against measurements, r²SCAN+rVV10 overbound atoms on metals by a mean 12% of their bonds (28% for halogens), where RPBE erred by 5%, and its shifts of levels were off by 38%. Both missed our marks."}], "members": [{"member": "F", "r²SCAN+rVV10": 2.27, "RPBE": 2.1, "rev-vdW-DF2": 2.06}, {"member": "Cl", "r²SCAN+rVV10": 0.35, "RPBE": 0.33, "rev-vdW-DF2": 0.22}], "agreement": {"margin": 0.03, "all methods": {"on_each_member's_sign": {"agree": 2, "disagree": 0}, "on_each_pair's_order": {"agree": 1, "disagree": 0}}, "RPBE against r²SCAN+rVV10": {"on_each_member's_sign": {"agree": 2, "disagree": 0}, "on_each_pair's_order": {"agree": 1, "disagree": 0}, "mean_difference": -0.095, "mean_absolute_difference_as_percent_of_the_mean_size": 7.3, "mean_absolute_difference_in_changes_between_members_as_percent_of_their_mean_size": 7.8}, "rev-vdW-DF2 against r²SCAN+rVV10": {"on_each_member's_sign": {"agree": 2, "disagree": 0}, "on_each_pair's_order": {"agree": 1, "disagree": 0}, "mean_difference": -0.17, "mean_absolute_difference_as_percent_of_the_mean_size": 13.0, "mean_absolute_difference_in_changes_between_members_as_percent_of_their_mean_size": 4.2}}}, {"quantity": "the energy to take off IrX(g), in eV", "methods_and_checks": ["r²SCAN+rVV10. Each value is one local removal from the lowest structure that a search found, with ligands from within 5 Å. What stays behind was only relaxed, so a value is an upper bound, and can jump by several eV between members with the atom that was within reach and how well its hole heals. All the methods share those structures, so their agreement doesn't make such a jump a trend in etching. None has been checked against a measurement. RPBE and rev-vdW-DF2 are single points on the r²SCAN+rVV10 structures and lattice, and of those only rev-vdW-DF2 has dispersion. The cell keeps the untreated lattice, so a modified layer can be strained. Energies have no zero-point, thermal or spin–orbit terms, and none is a barrier."], "members": [{"member": "F", "note": "Bonds cut: 9 Ir–Ir. It had 1 of its 1 ligand already.", "r²SCAN+rVV10": 7.39, "RPBE": 5.65, "rev-vdW-DF2": 7.25}, {"member": "Cl", "note": "Bonds cut: 9 Ir–Ir. It had 1 of its 1 ligand already. Its own record lists a doubt.", "r²SCAN+rVV10": 5.84, "RPBE": 3.72, "rev-vdW-DF2": 5.85}], "agreement": {"margin": 0.03, "all methods": {"on_each_member's_sign": {"agree": 2, "disagree": 0}, "on_each_pair's_order": {"agree": 1, "disagree": 0}}, "RPBE against r²SCAN+rVV10": {"on_each_member's_sign": {"agree": 2, "disagree": 0}, "on_each_pair's_order": {"agree": 1, "disagree": 0}, "mean_difference": -1.93, "mean_absolute_difference_as_percent_of_the_mean_size": 29.2, "mean_absolute_difference_in_changes_between_members_as_percent_of_their_mean_size": 24.5}, "rev-vdW-DF2 against r²SCAN+rVV10": {"on_each_member's_sign": {"agree": 2, "disagree": 0}, "on_each_pair's_order": {"agree": 1, "disagree": 0}, "mean_difference": -0.065, "mean_absolute_difference_as_percent_of_the_mean_size": 1.1, "mean_absolute_difference_in_changes_between_members_as_percent_of_their_mean_size": 9.7}}}]}